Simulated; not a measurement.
{"formula": "Cd2SnSiP4", "space_group": "I-4", "property": "spin–orbit splittings at the band edges", "method": {"name": "r²SCAN with spin–orbit coupling", "program": "dft", "known_error": "In our tests on 11 semiconductors with no atom heavier than tellurium, r²SCAN's split-off energies were typically 5% under the measured ones (in Carrier and Wei, arXiv:cond-mat/0403409), while its gaps are usually too narrow, and its spin splittings have had only one test against measurement (Sakano et al., arXiv:1205.3005)."}, "notes": ["The bands, and so the gap, were made self-consistent with spin–orbit coupling, with no atom moved.", "The remaining notes are on the crystal's structure and ground state.", "The gap in r²SCAN is typically 20 to 30% too narrow, by our tests."], "values": {"r²SCAN_gap_without_the_coupling_eV": 1.58, "r²SCAN_gap_with_the_coupling_eV": 1.57, "valence_top_at": "Γ", "conduction_bottom_at": "Γ", "valence_split_off_energy_eV": 0.077, "valence_spin_splitting_meV": 0, "valence_spin_splitting_coefficient_α_eV_Å": "under 0.05", "conduction_spin_splitting_meV": 0, "conduction_spin_splitting_coefficient_α_eV_Å": "under 0.05"}, "structure": {"cell": {"a": 5.811, "c": 11.048}, "sites": [["Cd", "2a", 0, 0, 0], ["Cd", "2c", 0, 0.5, 0.25], ["Sn", "2b", 0, 0, 0.5], ["Si", "2d", 0, 0.5, 0.75], ["P", "8g", 0.2229, 0.2711, 0.6338]], "relaxed_in": "r²SCAN", "starting_structure": "a calculated one, made by putting other elements into a structure from the Materials Project or the Crystallography Open Database and relaxing it with the learned potential PET-OMat"}, "ground_state": {"method": "r²SCAN", "program": "dft", "energy_above_hull_meV_per_atom": 4, "magnetic_order": "none"}, "notes_on_the_results": {"notes": ["Without the coupling, the valence edge at Γ has three levels within 97 meV. With it, the second pair of levels there lies 79 meV lower than the first, and the third 141 meV lower. That fits one threefold level which the crystal field has split, with a split-off energy of 77 meV, though the levels' orbitals weren't examined.", "Without the coupling, the conduction edge isn't a threefold level that lies clear of the other bands, so it gets no split-off energy.", "Spins at the valence edge: the band's two branches lie within 1 meV of each other. Near Γ they have no splitting that is linear in k, or one with a coefficient under 0.05 eV Å.", "Spins at the conduction edge: the band's two branches lie within 1 meV of each other. Near Γ they have no splitting that is linear in k, or one with a coefficient under 0.05 eV Å."]}, "run_times": {"this_property": ["r²SCAN+SOC single point with band energies (8 atoms, 4×4×4 k-mesh, with a search for the band edges): 43 s on 16 vCPUs (AMD EPYC)."]}}